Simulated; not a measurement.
{"material": "amorphous C₆₃H₂₂Si₈N₇ at 1.987 g/cm³", "nominal_atomic_percent": {"C": 63.0, "H": 22.0, "N": 7.0, "Si": 8.0}, "how_its_cells_were_made": "Learned potentials (NEPs) cooled 6 melts of about 117 atoms (starting temperature 3900 to 4000 K) at 8.8 to 140 K/ps, at the stated density. Of several coolings of each, the amorphous one of lowest energy was annealed by the learned potential PET-MAD. The amorphous ones were 5 from NEP89. VASP, in r²SCAN+rVV10 without spin, then relaxed each glass's atoms at 0 K. Springs hindered gas molecules from forming while it was hot. The density is an input. So fast a quench leaves far more dangling bonds than a real film has, and the composition may really crystallise or unmix.", "remarks": ["Some of these results are doubtful; see the notes after them."], "cell": "Number 2 of 5. One cell's values scatter about the glass's.", "atoms_in_the_cell": {"C": 73, "H": 25, "N": 9, "Si": 9}, "structure": {"method": "A learned potential's quench, last relaxed in r²SCAN+rVV10 by our DFT code.", "cubic_cell_side_angstrom": 10.229, "positions_angstrom": {"C": [[9.86, 7.3, 10.0], [2.89, 5.41, 4.2], [7.18, 2.26, 9.53], [9.0, 6.4, 1.84], [0.34, 1.22, 4.62], [7.42, 7.03, 0.08], [5.51, 6.44, 3.13], [9.48, 1.76, 0.82], [3.35, 4.35, 7.62], [7.89, 6.28, 2.69], [8.94, 6.66, 6.68], [6.96, 5.03, 7.02], [7.69, 5.96, 6.2], [0.91, 4.0, 1.62], [9.28, 2.75, 5.98], [10.05, 7.07, 5.7], [4.24, 4.84, 0.29], [8.23, 1.73, 1.37], [1.08, 6.12, 2.93], [1.56, 0.86, 8.17], [9.97, 2.36, 7.13], [7.12, 6.32, 4.97], [5.31, 5.59, 0.28], [6.01, 8.83, 9.14], [8.4, 8.83, 8.97], [6.39, 6.18, 0.72], [8.0, 6.82, 3.95], [3.61, 5.22, 5.41], [2.8, 3.79, 8.89], [9.71, 8.42, 9.18], [8.8, 2.51, 3.56], [4.52, 8.75, 1.15], [2.75, 4.52, 3.18], [4.17, 0.56, 8.37], [6.55, 3.29, 8.75], [3.64, 0.92, 0.43], [4.3, 0.16, 9.67], [7.25, 8.13, 9.45], [1.36, 5.18, 6.4], [1.59, 4.89, 2.39], [3.31, 0.79, 6.35], [0.47, 1.57, 1.55], [4.74, 4.27, 7.65], [2.76, 4.85, 6.48], [5.0, 5.4, 5.52], [9.53, 2.15, 4.77], [7.08, 2.15, 0.64], [0.87, 6.0, 5.43], [0.71, 1.34, 7.04], [5.18, 0.18, 7.46], [2.84, 2.66, 1.72], [1.05, 0.84, 5.75], [5.82, 6.03, 4.55], [1.8, 6.4, 4.26], [8.77, 6.78, 0.49], [10.17, 6.73, 2.64], [9.82, 3.25, 8.28], [6.59, 5.79, 2.21], [5.0, 9.21, 10.08], [6.05, 9.45, 7.84], [4.79, 0.82, 6.17], [2.39, 0.28, 5.49], [5.58, 4.9, 6.71], [3.46, 3.33, 2.81], [1.39, 2.64, 1.56], [8.27, 1.54, 2.8], [8.81, 4.1, 8.55], [2.98, 0.93, 7.72], [3.61, 2.27, 0.54], [7.43, 4.15, 8.02], [4.05, 3.48, 9.8], [4.48, 2.72, 3.58], [5.19, 3.53, 8.75]], "H": [[5.09, 1.88, 6.24], [8.58, 3.56, 6.02], [3.31, 5.29, 0.63], [0.61, 6.94, 0.05], [0.97, 8.75, 0.76], [4.54, 6.08, 2.81], [6.3, 2.67, 1.19], [1.36, 1.39, 9.11], [7.95, 1.7, 9.03], [9.58, 2.1, 10.03], [6.53, 4.69, 2.29], [8.55, 7.59, 7.12], [8.23, 9.76, 8.44], [2.12, 4.49, 9.4], [10.14, 4.23, 1.25], [4.86, 1.12, 2.48], [8.87, 3.54, 3.2], [9.36, 6.14, 7.54], [6.78, 9.1, 7.11], [2.24, 2.89, 8.7], [8.97, 4.76, 9.41], [7.13, 9.25, 1.36], [0.76, 4.99, 7.28], [0.44, 3.32, 8.95], [4.72, 3.22, 4.51]], "N": [[4.6, 9.16, 3.97], [2.19, 7.78, 4.75], [6.93, 9.19, 2.35], [2.11, 9.78, 2.78], [9.55, 9.37, 3.38], [7.16, 10.09, 4.9], [1.7, 9.16, 0.2], [2.02, 8.24, 7.7], [5.06, 1.54, 3.39]], "Si": [[2.91, 9.26, 4.19], [1.4, 7.87, 6.27], [5.44, 8.34, 2.66], [0.57, 0.32, 2.99], [5.57, 0.22, 4.63], [9.53, 7.77, 4.02], [1.19, 9.19, 8.79], [2.92, 9.66, 1.28], [7.94, 10.05, 3.45]]}}, "density": {"method": "It's an input.", "g_per_cm3": 1.99}, "pressure": {"method": "The static pressure at that density, in r²SCAN+rVV10 by our DFT code.", "known_error": "It was within 1.5 GPa of VASP's in 19 films. It depends on the quench, and isn't a prediction of a deposited film's stress.", "gpa": 3.4}, "thermal_conductivity": {"method": "Calculated by the harmonic theory of Allen and Feldman, in r²SCAN+rVV10 without spin, by our plane-wave PAW DFT code. That relaxed the cell's atoms again at its volume, to 0.003 eV/Å, and found its force constants by perturbation theory, at 500 eV and the k-point (¼, ¼, ¼). They were interpolated to 4×4×4 wavevectors. The long-ranged forces of the Born charges are left out in this cell, where the filled and empty levels at that k-point, which may be a defect's, lie within 0.5 eV, and the levels there are smeared by 0.05 eV. A mode's diffusivity sums its couplings to the others by the heat flux, and we gave that sum's delta function a Gaussian's standard deviation of 2.4 meV, which is four spacings of the lower half of the modes. The modes have Bose–Einstein statistics, and the structure is frozen at every temperature. Anharmonicity, the long free paths of sound waves, any electrons' heat and a film's interfaces are left out.", "known_error": "It failed its check, and can read far too low. For 17 films of silicon nitride, silicon and carbon at room temperature, it gave a median 0.7 of the measured value, and 0.4 to 1.0 for eight in ten. It told them apart no better than one constant does. Hydrogenated silicon came out at a third of the measured value, and a bulk diamond-like carbon at under a tenth. Three carbon films read 0.8 to 1.5 at room temperature, and 0.4 to 0.9 at 100 K.", "at_300_k_w_per_m_k": 1.01, "along_x_y_and_z_at_300_k_w_per_m_k": [1.21, 0.7, 1.11], "by_temperature_w_per_m_k": {"100 K": 0.364, "150 K": 0.576, "200 K": 0.752, "250 K": 0.894, "300 K": 1.01, "400 K": 1.17, "500 K": 1.27, "600 K": 1.34}}, "notes_on_the_results": {"remarks": ["1 of the 6 melts ended with crystallites or stacked layers, and is left out."]}, "run_times": ["r²SCAN+rVV10 relaxation, perturbation theory and Allen–Feldman sums in our DFT code (116 atoms): 671 s on 16 vCPUs (AMD EPYC)."]}